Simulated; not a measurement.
{"material": "amorphous SiO₂/largely crystalline HfO₂ with an oxide layer of 50% Ag and 50% Mg", "family": "dipole layers between amorphous silica and largely crystalline hafnia", "design": {"dopant": "Mg", "codopant": "Ag", "share": 50}, "added_cations_1e14_per_cm2": {"Ag": 3.63, "Mg": 3.63}, "method": "Learned potentials made this structure. NEP89 quenched the two films, and PET-MAD relaxed them, and then, with every mass set to 25 u, melted the middle of the stack at 5000 K, held it at 3200 K for 4.5 ps, cooled it to 1400 K in 9 ps and then to 100 K, and relaxed it. r²SCAN at 500 eV (PAW, Γ point, dipole correction) then relaxed it for up to 12 steps, towards 0.12 eV/Å. Atoms tagged 0 stayed where the potentials put them, and those tagged 2 moved as one body. The undoped stacks' and crystalline oxides' values were calculated beforehand in the DFT code, with the same PAW files. A threshold shift is the vacuum step of a blank, which is the same stack with a layer of HfO₂, less this stack's.", "check_against_measurements": "This method missed its check: for six elements, differences between mean shifts were 0.32 V off, where 0.25 was allowed and predicting no change gives 0.44. That supports a large change's direction, and not its size. The other quantities are unchecked. No measured shift was compared for Ag.", "limits": "There is no silicon channel, gate metal or fixed charge, and the layer was put at the interface by hand. The potentials have no explicit long-range electrostatics. PET-MAD's energies favour large dipoles more than r²SCAN's do, so it probably exaggerates differences between layers. The slab's free faces can set its gap. The melt's height is fixed by an assumed volume for each oxide, which the added thickness mostly repeats.", "note": "This is one small glass. Its step scatters from glass to glass by 0.6 to 1.2 V, depending on the layer, so only the mean of many is a prediction. A state's shares are as the DFT code divides it among the atoms, and another division would give other shares.", "zero_of_the_shifts": "The blank only adds HfO₂ to HfO₂, which should shift nothing, yet its vacuum step lies 0.26 ± 0.05 V from that of the stack with no layer, for an unknown cause. So the zero of these shifts is unsure by about that much, and those from the blank were mostly more negative than the measured ones.", "threshold_shift_of_all_cells_V": {"mean": -0.776, "standard_error": 0.081, "cells": 123, "mean_from_the_stack_with_no_layer": -0.506}, "r2SCAN": {"vacuum_step_hafnia_less_silica_eV": -2.042, "slab_gap_eV": 3.175, "highest_filled_state_shares": {"O": 0.53, "Si": 0.02, "Hf": 0.0, "Mg": 0.01, "Ag": 0.43}, "lowest_empty_state_shares": {"O": 0.44, "Si": 0.03, "Hf": 0.18, "Mg": 0.01, "Ag": 0.34}, "threshold_shift_V": 0.628, "largest_force_left_eV_per_angstrom": 0.055, "dopants": {"Ag": {"effective_coordination_number": 3.16, "oxygen_bond_angstrom": 2.3, "share_of_its_oxygens_on_Si": 0.85, "share_of_its_oxygens_on_Hf": 0.23}, "Mg": {"effective_coordination_number": 4.23, "oxygen_bond_angstrom": 2.005, "share_of_its_oxygens_on_Si": 0.59, "share_of_its_oxygens_on_Hf": 0.59}}, "Si_O_Si_bridges": 40, "oxygens_on_one_Si": 16, "O_O_bonds": 0}, "structure_from_the_learned_potentials": {"cell_angstrom": [10.5, 10.5, 28.0], "elements": "O O O O O Si Si O Si Si Si O Si Si O O O Si O Si Si O O Si Si Si O O O O O Si O O O O O O O O Si O O O Si O O O O O O O O Si O O O Si Si O Si Si Si O Si O Si O O O O O Hf O O O Hf O Hf O O O O O O O Hf O O O Hf Hf O O O O Hf O O O O O O Hf Hf O Hf O Hf O O Hf O O Hf Hf O O Hf O Hf O Hf O Hf O Hf O O Hf O Hf O O Hf O O O O O O O Hf Hf Mg Ag Ag Ag O Mg Mg O Mg O O O Ag O", "tags": "10101100000011110010110100110001001100111010000101011100101101001011011021122222121211221221222121211111111222211122211221121112221212122121121111111111111111", "positions_angstrom": [[8.684, 6.926, 11.406], [6.463, 9.793, 5.114], [1.016, 7.942, 11.233], [7.145, 3.904, 5.494], [7.393, 4.704, 12.157], [9.441, 0.756, 8.958], [5.062, 9.721, 5.952], [4.737, 3.018, 6.038], [2.286, 0.317, 6.031], [1.471, 7.931, 7.3], [6.609, 5.971, 8.387], [3.157, 4.156, 7.768], [2.688, 5.418, 15.351], [0.291, 9.424, 11.303], [1.274, 8.048, 8.853], [3.722, 0.986, 10.909], [5.326, 6.929, 8.012], [5.747, 4.28, 6.229], [2.765, 4.151, 14.325], [3.699, 2.698, 7.227], [2.084, 7.413, 10.114], [7.982, 1.355, 14.518], [3.79, 0.089, 5.395], [3.013, 0.321, 12.285], [8.681, 3.822, 6.062], [6.807, 9.943, 8.381], [10.18, 10.137, 9.914], [6.996, 8.422, 13.014], [4.597, 8.189, 5.842], [6.177, 4.528, 7.78], [0.676, 4.201, 8.406], [4.03, 2.398, 10.081], [8.748, 3.639, 7.682], [8.982, 10.395, 5.174], [4.244, 2.328, 15.475], [6.778, 5.843, 9.99], [1.889, 9.407, 6.743], [8.011, 6.479, 7.666], [9.814, 2.205, 9.608], [7.807, 0.667, 8.878], [2.151, 4.383, 9.048], [4.516, 2.015, 8.446], [1.447, 2.318, 15.586], [9.978, 0.842, 7.391], [9.97, 1.032, 5.775], [5.452, 10.163, 7.491], [8.366, 7.775, 5.352], [2.541, 3.12, 9.989], [2.732, 6.909, 7.048], [3.514, 8.092, 10.204], [0.962, 0.732, 5.167], [8.823, 9.515, 15.8], [9.241, 1.018, 16.995], [8.151, 0.496, 15.807], [9.45, 2.54, 5.415], [2.49, 1.681, 6.905], [1.477, 10.399, 11.884], [7.912, 9.303, 5.693], [8.528, 7.939, 12.689], [6.332, 9.159, 9.668], [9.066, 6.73, 6.406], [8.113, 5.503, 10.966], [4.341, 6.862, 6.703], [4.889, 5.607, 5.798], [2.855, 2.54, 14.704], [9.337, 5.275, 5.724], [9.738, 3.68, 8.958], [3.991, 9.594, 12.783], [0.046, 7.358, 6.736], [2.231, 5.782, 9.874], [9.524, 9.199, 12.299], [7.828, 9.237, 7.326], [9.594, 9.42, 21.346], [1.756, 8.982, 17.961], [5.963, 6.416, 15.053], [0.207, 0.67, 21.067], [6.925, 7.67, 22.437], [5.774, 2.42, 22.876], [4.334, 2.418, 21.357], [2.966, 9.412, 22.819], [9.45, 9.571, 19.113], [0.522, 5.92, 22.882], [1.158, 3.822, 18.182], [5.774, 5.923, 22.876], [6.354, 4.074, 17.111], [9.285, 2.429, 19.158], [6.926, 4.171, 22.442], [2.965, 5.915, 22.83], [2.863, 1.541, 13.39], [0.207, 4.168, 21.07], [9.591, 2.42, 21.349], [3.043, 7.648, 18.766], [2.929, 0.668, 20.872], [5.454, 4.168, 21.061], [2.966, 2.41, 22.835], [4.265, 0.441, 17.294], [9.593, 5.92, 21.345], [5.674, 9.146, 15.27], [0.522, 2.417, 22.886], [6.887, 5.93, 18.751], [6.678, 2.336, 18.906], [1.17, 5.626, 15.901], [4.976, 6.762, 12.208], [5.645, 5.968, 16.964], [0.13, 5.723, 17.606], [6.912, 9.442, 18.849], [10.406, 9.557, 17.413], [5.456, 7.666, 21.051], [4.337, 5.916, 21.356], [2.932, 7.656, 20.871], [8.213, 2.424, 22.814], [8.069, 7.599, 18.715], [4.383, 7.671, 17.3], [4.215, 5.888, 19.245], [1.674, 7.665, 22.456], [1.672, 4.165, 22.462], [8.182, 4.17, 20.858], [9.782, 7.591, 17.429], [4.836, 7.711, 13.909], [8.182, 0.674, 20.857], [6.923, 0.671, 22.44], [9.332, 5.809, 19.227], [2.925, 0.544, 18.688], [8.213, 9.421, 22.807], [2.995, 4.37, 18.706], [9.277, 4.15, 17.02], [7.898, 0.822, 18.805], [2.93, 4.158, 20.878], [0.523, 9.418, 22.884], [4.339, 9.416, 21.348], [3.61, 5.029, 16.75], [1.674, 0.666, 22.458], [3.253, 6.772, 14.69], [0.21, 7.671, 21.062], [7.804, 4.071, 18.648], [5.774, 9.42, 22.87], [8.214, 5.924, 22.809], [1.074, 0.873, 17.96], [8.184, 7.668, 20.855], [4.058, 9.401, 19.29], [6.997, 7.674, 17.017], [5.452, 0.67, 21.055], [0.205, 2.505, 17.102], [5.538, 9.361, 17.263], [5.474, 5.002, 11.598], [8.968, 5.214, 14.94], [7.73, 3.064, 13.39], [5.454, 0.721, 14.207], [6.849, 0.622, 16.829], [5.263, 8.337, 11.018], [5.366, 2.252, 17.096], [1.702, 6.148, 18.752], [7.509, 8.039, 15.116], [8.963, 7.186, 14.066], [3.719, 2.469, 18.988], [5.032, 3.345, 10.83], [3.641, 9.971, 9.006], [9.19, 4.693, 10.092]]}, "structure_after_r2SCAN": {"cell_angstrom": [10.5, 10.5, 28.0], "elements": "O O O O O Si Si O Si Si Si O Si Si O O O Si O Si Si O O Si Si Si O O O O O Si O O O O O O O O Si O O O Si O O O O O O O O Si O O O Si Si O Si Si Si O Si O Si O O O O O Hf O O O Hf O Hf O O O O O O O Hf O O O Hf Hf O O O O Hf O O O O O O Hf Hf O Hf O Hf O O Hf O O Hf Hf O O Hf O Hf O Hf O Hf O Hf O O Hf O Hf O O Hf O O O O O O O Hf Hf Mg Ag Ag Ag O Mg Mg O Mg O O O Ag O", "tags": "10101100000011110010110100110001001100111010000101011100101101001011011021122222121211221221222121211111111222211122211221121112221212122121121111111111111111", "positions_angstrom": [[8.742, 7.004, 11.247], [6.463, 9.793, 5.114], [1.051, 7.972, 11.231], [7.145, 3.904, 5.494], [7.431, 4.828, 12.154], [9.434, 0.768, 8.942], [5.062, 9.721, 5.952], [4.737, 3.018, 6.038], [2.286, 0.317, 6.031], [1.471, 7.931, 7.3], [6.609, 5.971, 8.387], [3.157, 4.156, 7.768], [2.838, 5.519, 15.055], [0.334, 9.463, 11.234], [1.22, 8.023, 8.846], [3.776, 0.975, 10.807], [5.326, 6.929, 8.012], [5.747, 4.28, 6.229], [2.993, 4.276, 14.001], [3.699, 2.698, 7.227], [2.073, 7.418, 10.085], [8.223, 1.338, 14.107], [3.79, 0.089, 5.395], [3.061, 0.351, 12.172], [8.681, 3.822, 6.062], [6.807, 9.943, 8.381], [10.222, 10.148, 9.846], [7.032, 8.474, 12.826], [4.597, 8.189, 5.842], [6.177, 4.528, 7.78], [0.676, 4.201, 8.406], [4.063, 2.42, 10.056], [8.748, 3.639, 7.682], [8.982, 10.395, 5.174], [4.561, 2.503, 15.071], [6.778, 5.85, 9.981], [1.889, 9.407, 6.743], [8.011, 6.479, 7.666], [9.809, 2.208, 9.609], [7.799, 0.679, 8.873], [2.153, 4.387, 9.046], [4.516, 2.015, 8.446], [1.778, 2.52, 15.458], [9.978, 0.842, 7.391], [9.97, 1.032, 5.775], [5.452, 10.163, 7.491], [8.366, 7.775, 5.352], [2.573, 3.14, 9.996], [2.732, 6.909, 7.048], [3.487, 8.134, 10.084], [0.962, 0.732, 5.167], [8.958, 9.64, 15.571], [9.443, 1.212, 16.634], [8.338, 0.633, 15.491], [9.45, 2.54, 5.415], [2.49, 1.681, 6.905], [1.525, 10.434, 11.802], [7.912, 9.303, 5.693], [8.571, 8.012, 12.525], [6.391, 9.128, 9.65], [9.066, 6.73, 6.406], [8.141, 5.567, 10.913], [4.341, 6.862, 6.703], [4.889, 5.607, 5.798], [3.097, 2.684, 14.45], [9.337, 5.275, 5.724], [9.738, 3.678, 8.95], [4.036, 9.633, 12.672], [0.046, 7.358, 6.736], [2.234, 5.787, 9.873], [9.558, 9.287, 12.214], [7.828, 9.237, 7.326], [9.75, 9.643, 21.014], [1.953, 9.224, 17.588], [6.081, 6.584, 14.86], [0.363, 0.893, 20.734], [7.082, 7.893, 22.104], [5.931, 2.643, 22.544], [4.491, 2.641, 21.024], [3.122, 9.635, 22.486], [9.629, 9.77, 18.792], [0.678, 6.144, 22.55], [1.278, 4.035, 17.971], [5.931, 6.146, 22.544], [6.535, 4.283, 16.814], [9.467, 2.625, 18.832], [7.083, 4.394, 22.11], [3.121, 6.138, 22.498], [2.93, 1.598, 13.233], [0.364, 4.391, 20.737], [9.748, 2.643, 21.016], [3.184, 7.875, 18.427], [3.085, 0.892, 20.539], [5.611, 4.391, 20.728], [3.122, 2.634, 22.503], [4.436, 0.693, 16.973], [9.749, 6.143, 21.012], [5.824, 9.35, 15.021], [0.679, 2.64, 22.554], [7.065, 6.131, 18.482], [6.856, 2.534, 18.588], [1.306, 5.641, 15.581], [4.988, 6.808, 12.079], [5.773, 6.167, 16.763], [0.276, 5.92, 17.253], [7.089, 9.682, 18.544], [10.588, 9.772, 17.087], [5.612, 7.889, 20.718], [4.494, 6.139, 21.023], [3.088, 7.879, 20.538], [8.37, 2.647, 22.482], [8.265, 7.819, 18.396], [4.514, 7.895, 16.976], [4.376, 6.103, 18.897], [1.831, 7.888, 22.123], [1.829, 4.388, 22.13], [8.339, 4.393, 20.525], [9.975, 7.795, 17.123], [4.934, 7.863, 13.713], [8.338, 0.897, 20.524], [7.079, 0.894, 22.107], [9.503, 6.022, 18.905], [3.094, 0.77, 18.36], [8.37, 9.644, 22.474], [3.13, 4.569, 18.386], [9.429, 4.328, 16.736], [8.079, 1.03, 18.468], [3.086, 4.381, 20.546], [0.68, 9.641, 22.551], [4.496, 9.64, 21.016], [3.761, 5.146, 16.453], [1.831, 0.889, 22.125], [3.34, 6.92, 14.473], [0.367, 7.894, 20.729], [7.977, 4.283, 18.336], [5.931, 9.643, 22.537], [8.371, 6.147, 22.476], [1.208, 1.08, 17.732], [8.341, 7.891, 20.522], [4.229, 9.625, 18.952], [7.116, 7.874, 16.781], [5.609, 0.893, 20.722], [0.386, 2.713, 16.852], [5.682, 9.588, 16.984], [5.498, 5.022, 11.591], [8.727, 5.28, 14.693], [7.826, 3.068, 13.129], [5.686, 0.873, 13.775], [7.038, 0.846, 16.497], [5.237, 8.308, 10.85], [5.599, 2.455, 16.732], [1.864, 6.376, 18.366], [7.592, 8.199, 14.891], [9.016, 7.271, 13.897], [3.876, 2.685, 18.694], [5.07, 3.348, 10.83], [3.531, 10.024, 8.893], [9.196, 4.695, 10.084]]}, "run_times": ["melt and quench of 2 cells with the learned potential PET-MAD, 64 runs (158 atoms): 2,712 to 5,168 s each on 4 vCPUs (AMD EPYC, Intel Xeon).", "r²SCAN relaxation, 124 runs (158 atoms): 103 to 993 s each on 16 vCPUs (AMD EPYC, Intel Xeon).", "HSE06 single point, 3 runs (158 atoms): 887 to 1,082 s each on 16 vCPUs (Intel Xeon)."]}